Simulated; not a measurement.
{"formula": "Tl3Ac3US8", "space_group": "R-3m", "property": "magnetic ordering temperature, exchange couplings and magnons", "method": {"name": "r²SCAN linear response, with a classical Monte Carlo", "program": "The DFT code and UppASD 6.0.2", "known_error": "Our tests had too few crystals with such spins to give its error."}, "notes": ["These values belong to the calculated collinear order, which may well not be the real one, and another order would have others.", "The spins are turned slightly, with all the electrons free to relax, and the energy is mapped on E = −Σ J e·e over pairs of unit vectors, so a positive J favours parallel spins.", "The response is on a k-mesh of 64 points, with 162 empty bands and a smearing of 0.05 eV.", "The Curie–Weiss temperature is much rougher than an ordering temperature, and can have the wrong sign where couplings compete.", "With the same couplings, quantum spins S would have mean-field and Curie–Weiss temperatures (S + 1)/S times as large as these classical ones.", "The remaining notes are on the crystal's structure and ground state.", "A partly filled 5f shell has several states in r²SCAN, and a calculation can end in one that is up to 0.1 eV per atom above the lowest, with another gap and another ranking of the magnetic orders.", "The ground state's moments on uranium are the spins alone, without the orbital moments that spin–orbit coupling brings. The real moments on uranium, and their order, may be quite different, or they may vanish.", "r²SCAN puts the filled 5f levels of uranium too high and the empty ones too low, so the real gap may be much wider than r²SCAN's.", "r²SCAN+rVV10 can choose the wrong magnetic order, or give one to a crystal that really has none."], "caution": "Some of these results are doubtful; see the notes after them.", "structure": {"cell": {"a": 8.686, "c": 21.983}, "sites": [["Tl", "9d", 0.5, 0, 0.5], ["Ac", "9e", 0.5, 0, 0], ["U", "3a", 0, 0, 0], ["S", "6c", 0, 0, 0.2616], ["S", "18h", 0.1537, 0.8463, 0.0669]], "relaxed_in": "r²SCAN+rVV10", "starting_structure": "a calculated one from the Alexandria database"}, "values": {"curie_temperature_K": null}, "ground_state": {"method": "r²SCAN+rVV10", "program": "dft", "energy_above_hull_meV_per_atom": 99, "magnetic_order": "ferromagnetic"}, "notes_on_the_results": {"notes": ["Because of the f moments of U, none of the figures below is given as a value.", "In this calculation it is an insulator. Its spins are U 2.00 μB, with what they induce around them. Spin–orbit coupling is left out, and the functional describes the f moments of U badly, so what follows may be far from the truth.", "The chief couplings in meV, each with the first atom's number of such neighbours: U–U +0.25 (4 at 8.69 Å), −0.11 (2 at 8.69 Å), −0.03 (4 at 8.88 Å), 0.00 (2 at 8.88 Å).", "All of one atom's couplings add up to: U +0.57 meV. The model fades them out between 7 and 14 Å, and each sum is of the faded ones, though the chief couplings are given whole. Pairs that the crystal's symmetry relates have different couplings in this order, which no Heisenberg model on a rigid lattice would give. One cause may be that the order strains the cell, so that the pairs' lengths differ from those listed by up to 0.02 Å. The couplings are therefore averaged, and then add up to: U +0.56 meV.", "Cooled in UppASD, the model ends in another collinear order, 0.11 meV per spin below this order. That gain is 27.4% of the cooled state's energy. In that state the U–U pairs at 8.88 Å that are parallel in this order have a mean cosine of −1.00, and the U–U pairs at 12.42 Å that are parallel in this order have a mean cosine of −1.00. That is for the averaged couplings. With those that were calculated, a small turn lowers this order's energy markedly, so a canted state or another order may lie lower.", "In a classical Monte Carlo (UppASD) the cooled state orders at 2.2 K, against 3.0 K in mean field. That state isn't the collinear order that was calculated. Couplings from small turns may not hold so far from the calculated order, so they suggest only that turning some spins would lower it. The order's stiffness depends on distant couplings, which fade out of the model between 7 and 14 Å, so the Monte Carlo's figure is rough. The Curie–Weiss temperature is +2.2 K for these classical spins.", "In our tests this response put near neighbours' couplings up to about 4 meV too far in favour of the order that it started from. With couplings as weak as these, that can decide whether the order is stable, and raise its temperature and its magnons' energies and speeds.", "The remaining notes are on the crystal's structure and ground state.", "A distortion to a lower symmetry strains the crystal by up to 0.2% and shifts atoms by up to 0.01 Å, which is averaged out in the structure that is given."]}, "run_times": {"this_property": ["r²SCAN single point (15 atoms, 3×3×3 k-mesh, spin-polarised, light settings): 3.4 min on 4 vCPUs (Intel Xeon).", "r²SCAN single point with exchange couplings (15 atoms, 4×4×4 k-mesh, spin-polarised): 4.9 min on 32 vCPUs (Intel Xeon).", "UppASD, classical Heisenberg Monte Carlo temperature scan with the model's ground state (1 spin and 9 couplings per cell, supercells of some thousands of spins): 22 s on 16 vCPUs (AMD EPYC).", "Together these used 3.0 vCPU-hours."]}}